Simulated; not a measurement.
{"formula": "YZn3Ga2", "space_group": "Immm", "property": "Bader charges", "method": {"name": "r²SCAN, with Bader's analysis of the density", "program": "our DFT code", "known_error": "In our tests on over 100 crystals, our DFT code's and VASP's mean charges of an element differed by 0.01 e in the median, and by about 0.3 e at most, in perchlorates, where our DFT code's match a calculation with all the electrons."}, "notes": ["Sites are numbered by element in the order of the structure's list, and are given only where an element's atoms differ by 0.05 e or more.", "A Bader charge is not an oxidation state: in a salt it's usually smaller, and in an alloy it also counts how the atoms share the space.", "Our own script averages the atoms' charges, and gives any maximum of the density on a bond between two like atoms of a non-metal or metalloid to those atoms.", "Electrons between the atoms, as in an electride, count as an atom's unless the density has a maximum there."], "values": {"mean_charges_e": {"Y": 1.58, "Zn": -0.18, "Ga": -0.53}, "charges_of_unlike_sites_e": {"Zn1": -0.12, "Zn2": -0.21, "Ga1": -0.66, "Ga2": -0.39}, "mean_basin_volumes_Å3": {"Y": 15.8, "Zn": 17.4, "Ga": 19.4}}, "structure": {"cell": {"a": 4.293, "b": 7.457, "c": 13.334}, "sites": [["Y", "4i", 0, 0, 0.1345], ["Zn", "4g", 0, 0.3387, 0], ["Zn", "8l", 0, 0.2026, 0.3276], ["Ga", "4h", 0, 0.336, 0.5], ["Ga", "4j", 0.5, 0, 0.3146]], "relaxed_in": "r²SCAN", "starting_structure": "a calculated one from the Alexandria database"}, "ground_state": {"method": "r²SCAN", "program": "our DFT code", "energy_above_hull_meV_per_atom": 92, "magnetic_order": "none"}, "run_times": {"this_property": ["Our DFT code, r²SCAN single point with Bader charges (12 atoms, 480 k-points): 19 s on 16 vCPUs (Intel Xeon)."]}}